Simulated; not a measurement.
{"fragment": "Mo((CH3)3CN)2(N(CH3)2)2(NH3)", "formula": "MoC12H33N5", "face": "β-Mo₂N(001)", "about": "Part of a network of reactions for the thermal atomic layer deposition of Mo2N on itself. The slab was cut from the crystal at rev-vdW-DF2's lattice (a = 4.244, c = 7.987 Å), and is 10.3 Å thick, with its lowest 67% of atoms held and Mo and N outermost. In rev-vdW-DF2 it had the lowest surface energy of 12 endings with the film's own formula, of 8 low-index faces that aren't polar, each in its smallest cell. In rev-vdW-DF2's tests of this slab with Cl, CO and an adatom, a finer k-mesh than the energies' moved an energy of adsorption by up to 0.03 eV (1.3%), a wider cell (where the site was the same) by 0.01 eV (0.4%), and more held layers by 0.01 eV (0.6%), where the percentages are of those energies' mean size. In rev-vdW-DF2 3.5% of the bulk crystal's phonon modes are imaginary, down to 125i cm⁻¹, so it may distort, though this slab didn't. By that functional's static energies this ending would take up more N wherever the film is stable, so a lone fragment here binds to a face that would probably be partly covered. Vibrations are taken on a rigid slab, so by the reduced mass the stretch of a bond to one of its N, other than H's, can be a quarter or more too low. The film is taken to be this form of the crystal, though it may grow in another, or be amorphous.", "method": "Plane-wave PAW DFT. rev-vdW-DF2 made the structures and vibrations, from starts that learned potentials proposed, and r²SCAN+rVV10, optB88-vdW and RPBE are single points on those structures. optB88-vdW is close kin to rev-vdW-DF2, so their agreement shows little, and RPBE has no dispersion, so it binds large fragments too weakly. A star marks what is adsorbed. Each fragment is alone in its cell on a clean face, where a film that grows is crowded and rough. Energies are electronic, with no zero-point energy unless they say so. The slab is Mo108N54, with its lowest 108 atoms held, in a cell of 1.62 nm² by 27.5 Å, with a dipole correction. Its k-mesh is 2×2 shifted for structures and 2×2 shifted for energies, which are extrapolated from a Gaussian smearing of 0.2 eV. Each energy had a search for lower electronic states. rev-vdW-DF2's also tested for a magnet, and the other methods have spin only where it found one. Free molecules and solids were relaxed in rev-vdW-DF2 too, in cells and meshes of their own, and each method has one cutoff for them and the slab. Atoms count as bonded within 1.22 times the sum of their covalent radii plus 0.1 Å, and hollows of different stacking aren't told apart. Wavenumbers are with the slab held still, so by the reduced mass the stretch of a bond to one of its atoms is too low, by up to about half where that atom is much the lighter.", "search": "The learned potential PET-MAD relaxed 112 starts, which were made by docking it at random sites. It then tried 96 changes to the lowest. Another learned potential relaxed 144 more starts. DFT relaxed 2 of the proposed structures.", "known_errors": ["Against 9 binding energies of H, O and small molecules on Ru, Rh and Ir, derived from measurements, the mean absolute error was 0.33 eV (29% of the mean size) in rev-vdW-DF2, 0.49 (43%) in r²SCAN+rVV10, 0.33 (29%) in optB88-vdW and 0.29 (25%) in RPBE. In rev-vdW-DF2, all of them were too strong. RPBE's error is mostly that of NH₃ and two alkanes, which it binds too weakly or not at all. In rev-vdW-DF2, 7 differences between them of over 0.2 eV (0.61 on average) were 25% off, and 100% had the right sign. So rev-vdW-DF2 missed our pass mark (0.2 eV and 25%, with differences under 50% off and 85% right in sign). Trends between faces are barely tested. No measured case had a halogen, a precursor or a large ligand, or was on Mo or a compound.", "In all 26 whole reactions that were checked against tabulated enthalpies (of metal halides, carbonyls and RuO₄), all four methods put the way from the gaseous precursor to the film too far uphill, by a mean 1.6 to 1.9 eV a molecule (47% to 57% of the mean size). Their spread doesn't show this error, and how it's shared among the steps is unknown.", "A random 75 early fragments were searched again, about three times as hard and from another seed. In rev-vdW-DF2 that found a state over 0.1 eV lower (3% of a mean formation energy) in 6 of them, by at most 0.8 eV. The larger ones among them had had about 50 to 65 starts on PET-MAD, where later ones have 112."], "first_starts_that_became_something_else_on_PET-MAD": {"Mo((CH3)3CN)2(N(CH3)2)2* + NH3*": 41, "Mo((CH3)3CN)2(N(CH3)2)(NH3)* + N(CH3)2*": 11, "Mo((CH3)3CN)2(N(CH3)2)* + N(CH3)2* + NH3*": 8, "Mo((CH3)3CN)(N(CH3)2)2(NH3)* + (CH3)3CN*": 2, "others": 4}, "formation_energy_eV": {"reaction": "Mo(solid) + 12 CH4(g) + 5 NH3(g) → Mo((CH3)3CN)2(N(CH3)2)2(NH3)* + 15 H2(g)", "rev-vdW-DF2": 4.67, "r²SCAN+rVV10": 5.24, "optB88-vdW": 4.16, "RPBE": 12.55, "range": "8.39 eV, 126% of their mean size (1.08 eV without RPBE)", "signs": "agree"}, "in_rev-vdW-DF2": {"bonded": "Mo to 4 Mo; N to 1 Mo (×4); H to 1 Mo", "bonds_to_the_slab_Å": {"Mo1–Mo(s)": [2.79, 2.79, 2.92, 2.93], "N15–Mo(s)": [2.05], "H19–Mo(s)": [2.14], "N29–Mo(s)": [2.05], "N34–Mo(s)": [2.2], "N43–Mo(s)": [2.19]}, "own_bonds_Å": {"C2–C6": 1.55, "C6–C7": 1.54, "C6–C11": 1.55, "Mo1–N15": 2.04, "C6–N15": 1.49, "C16–C20": 1.55, "C20–C21": 1.55, "C20–C25": 1.55, "Mo1–N29": 2.03, "C20–N29": 1.49, "Mo1–N34": 2.23, "C30–N34": 1.46, "N34–C35": 1.46, "Mo1–N43": 2.23, "C39–N43": 1.46, "N43–C44": 1.46, "Mo1–N48": 2.27}, "bader_charge_e": -1.27, "bader_charges_e": {"Mo1": 1.47, "C2": 0.02, "C6": 0.36, "C7": 0.02, "C11": -0.04, "N15": -1.11, "C16": -0.05, "C20": 0.36, "C21": 0.02, "C25": 0.02, "N29": -1.11, "C30": 0.31, "N34": -1.07, "C35": 0.31, "C39": 0.31, "N43": -1.07, "C44": 0.3, "N48": -1.03}, "work_function_eV": {"clean": 4.16, "with_it": 2.69}, "d_band_centre_of_the_bonded_atoms_when_clean_eV": -0.3, "largest_move_of_a_slab_atom_Å": 0.2, "wavenumbers_cm-1": "71 74 82 91 96 110 122 138 145 158 165 170 187 193 195 202 208 218 223 236 252 265 269 280 281 287 292 295 299 308 314 327 330 339 363 374 377 386 387 398 412 431 444 456 461 509 516 518 522 527 531 546 563 580 597 757 763 854 858 867 870 878 900 914 922 933 941 968 970 996 998 1007 1008 1054 1055 1106 1108 1116 1119 1125 1126 1139 1153 1159 1166 1169 1187 1188 1270 1273 1297 1306 1339 1346 1350 1351 1369 1374 1377 1383 1399 1401 1408 1413 1418 1419 1422 1424 1432 1435 1442 1448 1450 1453 1464 1467 1475 1484 1593 1600 2651 2678 2777 2779 2786 2794 2826 2830 2832 2836 2839 2848 2936 2939 2953 2956 2958 2963 2988 2994 2995 3007 3017 3036 3041 3048 3142 3156 3157 3161 3379 3484 3507", "poses_and_their_eV_above_it_on_the_structures_mesh": [["Mo to 4 Mo; N to 1 Mo (×4); H to 1 Mo", 0.0], ["Mo to 4 Mo; H to 1 Mo (×2); N to 1 Mo (×4)", 0.01]], "structure_Å": "Mo1 0.00 0.00 1.84; C2 -1.16 -4.08 2.85; H3 -0.96 -5.07 3.29; H4 -1.98 -3.62 3.41; H5 -1.51 -4.27 1.81; C6 0.13 -3.23 2.85; C7 0.39 -2.93 4.34; H8 1.37 -2.44 4.50; H9 -0.42 -2.34 4.78; H10 0.43 -3.88 4.90; C11 1.26 -4.19 2.40; H12 1.37 -5.03 3.10; H13 0.92 -4.65 1.44; H14 2.25 -3.72 2.30; N15 0.05 -2.03 1.96; C16 -1.31 4.18 2.33; H17 -2.30 3.72 2.19; H18 -1.45 5.04 3.01; H19 -0.90 4.62 1.38; C20 -0.22 3.22 2.85; C21 1.07 4.07 2.93; H22 1.88 3.56 3.47; H23 1.44 4.32 1.91; H24 0.87 5.02 3.43; C25 -0.59 2.92 4.33; H26 0.27 2.56 4.91; H27 -1.42 2.21 4.41; H28 -0.90 3.85 4.82; N29 -0.07 2.03 1.96; C30 -2.84 -1.26 2.55; H31 -3.94 -1.27 2.33; H32 -2.74 -1.28 3.65; H33 -2.39 -2.16 2.13; N34 -2.22 -0.06 1.99; C35 -2.95 1.05 2.58; H36 -4.02 1.03 2.25; H37 -2.97 0.98 3.68; H38 -2.51 2.00 2.28; C39 2.93 -1.06 2.58; H40 2.48 -2.00 2.27; H41 4.01 -1.05 2.29; H42 2.91 -1.00 3.69; N43 2.22 0.06 1.98; C44 2.86 1.26 2.53; H45 3.95 1.27 2.29; H46 2.79 1.27 3.64; H47 2.39 2.16 2.14; N48 0.17 0.05 4.10; H49 0.64 0.92 4.35; H50 0.73 -0.73 4.43; H51 -0.72 0.02 4.60; Mo(s) -2.09 -0.02 -0.21; Mo(s) 2.08 0.01 -0.21; Mo(s) -0.03 2.02 -0.09; Mo(s) 0.02 -2.02 -0.09; Mo(s) -2.11 4.24 -0.35"}, "doubts": ["Some of these results are doubtful; see the notes after them."], "notes_on_the_results": {"doubts": ["It had the program's warning on its electronic state: density in vacuum."]}, "run_times": ["a search for a fragment's poses with the learned potential PET-MAD (213 atoms): 3,154 s on 16 vCPUs (Intel Xeon).", "relaxations with a learned potential, and not DFT (213 atoms): 59 s on one shared H100.", "rev-vdW-DF2 relaxation of a slab, 3 runs (162 to 213 atoms): 446 to 845 s each on 16 vCPUs (AMD EPYC, Intel Xeon).", "rev-vdW-DF2 single point on a slab, with a search for lower electronic states, 3 runs (162 to 213 atoms): 73 to 1,019 s each on 16 vCPUs (AMD EPYC, Intel Xeon).", "r²SCAN+rVV10 single point on a slab, with a search for lower electronic states, 2 runs (162 to 213 atoms): 229 to 331 s each on 16 vCPUs (AMD EPYC).", "optB88-vdW single point on a slab, with a search for lower electronic states, 2 runs (162 to 213 atoms): 88 to 301 s each on 16 vCPUs (Intel Xeon).", "RPBE single point on a slab, with a search for lower electronic states, 2 runs (162 to 213 atoms): 68 to 321 s each on 16 vCPUs (AMD EPYC, Intel Xeon).", "rev-vdW-DF2 force constants of an adsorbate by finite differences in the DFT code, 9 runs (213 atoms): 1,689 to 3,132 s each on 16 vCPUs (AMD EPYC, Intel Xeon)."]}